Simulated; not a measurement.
{"material": "amorphous As₃₇Ge₂₈Se₃₅", "family": "selector and phase-change alloys", "design": {"base": "Se", "second": "Ge", "second_percent": 28, "third": "As", "third_percent": 37, "fourth": null, "fourth_percent": 0}, "nominal_atomic_percent": {"As": 37.0, "Ge": 28.0, "Se": 35.0}, "method": "One cell of this glass, which learned potentials quenched from the melt and DFT then relaxed. One cell's values scatter about the glass's. The melts were cooled under a load, which was chosen to bring six trial glasses near their measured densities. So fast a quench leaves more disorder than a real glass has, and the composition may really crystallise or unmix. VASP then calculated the cells in r²SCAN+rVV10 at one k-point, without spin. A cell counts as relaxed if no force is over 0.15 eV/Å. A learned potential proposes how the ions follow a strain or a field, and directions in which it slides are pinned. That can leave one cell's modulus a fifth too high. The moduli are Voigt's averages, an upper bound. Neighbours are counted within 0.4 Å of the sum of their covalent radii but not across four-membered rings, and their means are over the atoms. The mean bond length averages each kind of bond's median. The formation energy is from the elements' crystals and molecules, whose runs had their own cutoff and k-meshes, with no correction. The electrons' responses are plain r²SCAN's. The spectrum is of independent electrons on a finer mesh, with the empty bands raised by HSE06's shift. Tauc's line is fitted where α is 100,000 to 400,000 per cm. The index is at 1550 nm, from that spectrum alone. The index leaves out the defects' absorption, below the Tauc gap or under 0.25 eV in r²SCAN. A nearly gapless cell's index can be a fifth from the others'.", "check_against_measurements": {"summary": "Against measurements on chalcogenide films and glasses, this method's mean error, and its root-mean-square error in a change, were: density 3% low and 4% (32 cases, and 1 with no value); Young's modulus 14% low and 20% (32 cases); index 7% high and 11% (18 cases); dielectric constant κ 4% high and 24% (8 cases, and 2 with no value); Tauc gap 22% low and 29% (27 cases). Over amorphous materials of all sorts, they were 1% high and 2% for 50 bond lengths, and 1% high and 13% for 53 coordination numbers. Between like materials the Tauc gap did no better than predicting no change. There were too few cases to judge dielectric constant κ. No formation energy or thermal conductivity was compared.", "properties": {"density": {"bar": "met", "least_change_taken_as_resolved": "10%"}, "Young's modulus": {"bar": "missed, with an error in a change of 20%, against a bar of 13% and 44% for predicting no change", "least_change_taken_as_resolved": "22%"}, "refractive index": {"bar": "missed, with an error in a change of 11%, against a bar of 3.5% and 22% for predicting no change", "least_change_taken_as_resolved": "13%"}, "mean bond length": {"bar": "missed, with an error in a change of 2.7% among films, against a bar of 2% and 22% for predicting no change", "least_change_taken_as_resolved": "4%"}, "mean coordination number": {"bar": "missed, with an error in a change of 13% (15% among films), against a bar of 10% and 69% for predicting no change", "least_change_taken_as_resolved": "17%"}}, "failed": {"Tauc gap, between like materials": "an error in a change of 29%, against a bar of 9% and 24% for predicting no change"}}, "atoms_in_the_cell": {"As": 38, "Ge": 29, "Se": 36}, "density_g_per_cm3": 4.662, "youngs_modulus_gpa": 24.995, "mean_coordination": 2.913, "mean_bond_length_angstrom": 2.452, "formation_energy_ev_per_atom": -0.036, "bulk_modulus_gpa": 19.864, "shear_modulus_gpa": 9.686, "failures": [], "structure_from_the_learned_potential": {"cubic_cell_side_angstrom": 14.009, "positions_angstrom": {"As": [[0.212, 0.927, 13.86], [6.834, 5.921, 13.347], [13.99, 4.637, 10.666], [1.853, 3.339, 2.197], [4.577, 10.459, 12.374], [3.606, 6.421, 11.64], [1.846, 0.221, 3.381], [0.344, 4.564, 13.15], [7.437, 4.046, 0.918], [6.993, 10.32, 0.19], [7.658, 12.031, 10.535], [8.222, 13.839, 6.806], [6.189, 12.704, 0.039], [0.968, 8.204, 0.721], [9.391, 13.422, 11.654], [11.038, 6.435, 10.974], [11.128, 12.084, 7.207], [10.679, 8.59, 6.931], [9.643, 5.145, 1.249], [5.571, 12.655, 11.684], [8.593, 7.326, 0.37], [3.441, 7.832, 6.157], [2.502, 3.932, 4.578], [7.854, 9.867, 11.806], [12.913, 9.998, 9.422], [5.231, 9.365, 8.918], [1.36, 2.608, 10.283], [12.628, 10.127, 6.933], [9.357, 9.558, 8.889], [3.395, 1.42, 1.841], [5.805, 8.658, 11.195], [13.988, 1.775, 2.918], [12.987, 7.697, 11.962], [5.148, 4.825, 8.226], [2.649, 0.672, 13.608], [2.763, 4.927, 13.398], [10.858, 11.399, 9.553], [13.187, 6.52, 0.099]], "Ge": [[2.699, 6.388, 4.199], [2.875, 2.707, 12.243], [9.761, 8.11, 12.35], [5.274, 7.217, 7.702], [2.791, 9.617, 9.274], [4.489, 1.653, 7.631], [2.728, 6.643, 1.62], [6.638, 0.371, 4.941], [5.289, 4.87, 10.668], [12.144, 6.603, 4.992], [6.699, 7.844, 4.701], [10.893, 3.392, 6.504], [1.128, 12.292, 2.055], [10.713, 3.57, 3.052], [13.83, 1.091, 11.404], [8.906, 2.486, 13.698], [13.88, 8.655, 2.847], [12.169, 0.312, 7.465], [11.31, 8.139, 9.248], [1.37, 13.193, 8.533], [4.866, 10.032, 2.231], [11.611, 10.929, 2.326], [7.094, 4.188, 5.465], [0.098, 3.504, 4.731], [10.504, 1.116, 9.285], [8.597, 13.116, 13.942], [1.932, 5.922, 9.91], [8.31, 11.329, 4.395], [4.963, 12.584, 7.933]], "Se": [[8.273, 9.109, 3.472], [13.596, 12.646, 0.237], [9.709, 3.353, 8.48], [7.581, 5.364, 11.103], [7.602, 11.502, 6.692], [9.683, 4.834, 4.98], [4.72, 7.867, 1.1], [6.735, 12.7, 3.253], [11.523, 8.366, 2.89], [9.287, 10.983, 0.765], [5.106, 2.631, 11.458], [6.672, 0.537, 8.539], [2.102, 11.139, 7.51], [3.4, 0.125, 9.385], [4.378, 13.907, 5.812], [11.173, 1.333, 5.4], [0.555, 7.568, 4.879], [13.96, 10.96, 3.699], [1.209, 7.888, 8.765], [8.148, 1.496, 11.671], [12.861, 4.949, 3.135], [0.487, 0.489, 6.784], [7.506, 7.4, 6.868], [6.71, 2.398, 3.757], [13.104, 4.333, 6.798], [2.355, 10.389, 11.464], [11.638, 9.512, 12.857], [4.83, 9.359, 4.914], [10.773, 4.002, 13.475], [11.704, 2.034, 11.241], [10.517, 12.149, 4.148], [6.157, 5.766, 3.717], [9.614, 0.805, 1.22], [2.786, 10.922, 1.12], [13.87, 12.936, 10.352], [2.79, 4.63, 8.029]]}}, "structure_relaxed_by_dft": {"cubic_cell_side_angstrom": 14.056, "positions_angstrom": {"As": [[0.198, 0.966, 13.984], [6.987, 6.089, 13.36], [13.974, 4.526, 10.792], [1.881, 3.404, 2.204], [4.321, 10.459, 12.462], [3.55, 6.379, 11.7], [1.901, 0.273, 3.394], [0.315, 4.51, 13.254], [7.417, 4.078, 0.764], [7.07, 10.373, 14.048], [6.954, 12.331, 10.551], [8.285, 13.984, 6.706], [6.078, 12.702, 0.127], [1.03, 8.13, 0.768], [8.993, 13.533, 11.371], [11.34, 6.369, 11.025], [11.136, 12.193, 7.532], [10.691, 8.757, 7.03], [9.616, 5.121, 1.333], [5.036, 12.847, 11.981], [8.875, 7.328, 0.285], [3.417, 7.907, 6.196], [2.471, 4.001, 4.58], [7.736, 10.212, 11.565], [13.042, 9.997, 9.511], [5.122, 9.365, 8.946], [1.286, 2.507, 10.33], [12.648, 10.3, 7.031], [9.483, 9.61, 9.166], [3.454, 1.462, 1.836], [5.726, 8.832, 11.246], [0.022, 1.798, 2.859], [13.195, 7.724, 12.029], [5.108, 4.808, 8.276], [2.617, 0.685, 13.681], [2.752, 4.808, 13.423], [11.037, 11.421, 9.887], [13.248, 6.531, 0.118]], "Ge": [[2.633, 6.479, 4.262], [2.871, 2.68, 12.224], [9.846, 8.062, 12.197], [5.212, 7.208, 7.737], [2.674, 9.544, 9.293], [4.327, 1.594, 7.187], [2.86, 6.583, 1.693], [6.682, 0.317, 4.846], [5.305, 4.889, 10.72], [12.136, 6.648, 5.0], [6.757, 7.87, 4.771], [10.994, 3.471, 6.593], [1.249, 12.332, 2.107], [10.696, 3.522, 3.069], [13.856, 0.977, 11.479], [8.929, 2.626, 13.539], [13.969, 8.674, 2.862], [12.282, 0.342, 7.652], [11.444, 8.131, 9.298], [1.488, 13.196, 8.587], [5.064, 9.987, 2.261], [11.672, 10.97, 2.384], [7.097, 4.174, 5.528], [0.061, 3.529, 4.76], [10.518, 1.196, 9.3], [8.448, 13.247, 13.771], [1.877, 5.835, 9.977], [8.437, 11.31, 4.459], [5.276, 12.684, 8.007]], "Se": [[8.368, 9.103, 3.525], [13.746, 12.689, 0.318], [9.961, 3.546, 8.657], [7.605, 5.435, 11.048], [7.728, 11.584, 6.756], [9.691, 4.794, 5.037], [4.814, 7.891, 1.062], [7.08, 12.765, 3.15], [11.608, 8.387, 2.833], [9.312, 11.175, 0.586], [5.123, 2.645, 11.526], [6.644, 0.83, 8.274], [2.052, 11.123, 7.546], [3.523, 0.227, 9.243], [4.483, 13.652, 5.641], [11.306, 1.36, 5.577], [0.492, 7.629, 4.963], [14.033, 11.002, 3.698], [1.195, 7.733, 8.66], [8.194, 1.774, 11.435], [12.848, 4.934, 3.139], [0.546, 0.449, 6.866], [7.482, 7.448, 6.98], [6.656, 2.411, 3.78], [13.165, 4.527, 6.811], [2.161, 10.196, 11.508], [11.763, 9.493, 12.844], [4.881, 9.383, 4.931], [10.856, 4.049, 13.598], [11.61, 1.571, 11.491], [10.701, 11.969, 4.418], [6.26, 5.803, 3.748], [9.493, 0.884, 0.989], [2.912, 10.952, 1.212], [0.076, 12.858, 10.478], [2.768, 4.414, 8.193]]}}, "run_times": ["melt and quench on a learned NEP in LAMMPS, and an anneal on PET-MAD-S 1.6, 6 runs (97 to 103 atoms): 1,687 to 1,845 s each on 4 vCPUs (AMD EPYC).", "r²SCAN+rVV10 relaxation in VASP, 6 runs (97 to 103 atoms): 539 to 2,002 s each on 16 vCPUs (AMD EPYC, Intel Xeon).", "r²SCAN response to a field in VASP, 4 runs (97 to 103 atoms): 1,143 to 4,625 s each on 16 vCPUs (AMD EPYC, Intel Xeon).", "r²SCAN+rVV10 force constants in VASP, 4 runs (97 to 103 atoms): 400 to 812 s each on 16 vCPUs (AMD EPYC).", "r²SCAN+rVV10 elastic constants in VASP, 6 runs (97 to 103 atoms): 691 to 1,659 s each on 16 vCPUs (AMD EPYC, Intel Xeon).", "HSE06 levels in VASP, 4 runs (97 to 103 atoms): 132 to 413 s each on 16 vCPUs (AMD EPYC, Intel Xeon).", "r²SCAN optical spectrum in VASP, 4 runs (97 to 103 atoms): 588 to 1,011 s each on 16 vCPUs (AMD EPYC)."]}